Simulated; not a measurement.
{"formula": "Ag4(SO4)Te", "space_group": "P2_13", "property": "Seebeck coefficient against doping and temperature", "of": {"carriers": "holes"}, "method": {"name": "Boltzmann equation at a constant relaxation time, on HSE06's bands with spin–orbit coupling, as our own script fitted them to its levels and r²SCAN's", "program": "The DFT code and BoltzTraP2 26.3.1", "known_error": "In our only tests with gaps over 1 eV in r²SCAN, on three oxides and TiCoSb, whose gaps reach 2.2 eV, it fell short of all 14 measured coefficients, typically by a third. Our checks add no k-points between the lines that a note describes, so a value can occasionally be off by several times what they show, above all where many bands cross near an edge, as in a supercell."}, "notes": ["Each mass is that of one parabolic band with as many holes and the same conductivity or Seebeck coefficient.", "While one sign of carrier conducts, the coefficient depends on how the relaxation time changes with energy, and not on its length. The second set of values has scattering in proportion to the density of states, which in doped crystals missed measurements by more, nearly always falling short, and sometimes had the wrong sign.", "The highest power factor is sought among the dopings of 10¹⁷ to 10²¹ per cm³ that give the coefficient the carriers' own sign, and leave the Fermi level within 0.5 eV of the gap.", "Doping only moves the Fermi level in the static crystal's bands, which is crude at 10²¹ per cm³. Phonon drag and polarons are left out, and whether the crystal can be so doped or so heated isn't calculated.", "The remaining notes are on the crystal's structure and ground state.", "r²SCAN puts Cu's and Ag's filled d levels too high, so such a compound's gap is typically 0.8 to 1.5 eV too narrow, and can close."], "caution": "Some of these results are doubtful; see the notes after them.", "values": {"net_doping_per_cm3": [1e+18, 1e+19, 1e+20, 1e+21], "seebeck_coefficient_microvolt_per_K": {"300 K": [711, 512, 314, 116], "600 K": [761, 563, 364, 165], "900 K": [791, 594, 395, 197]}, "seebeck_coefficient_with_scattering_by_density_of_states_microvolt_per_K": {"300 K": [699, 500, 301, 98], "600 K": [750, 551, 353, 155], "900 K": [755, 589, 392, 196]}, "conductivity_over_relaxation_time_1e18_per_ohm_m_s": {"300 K": [0.0053, 0.053, 0.53, 4.6], "600 K": [0.0039, 0.039, 0.39, null], "900 K": [null, null, null, null]}, "undoped_seebeck_coefficient_microvolt_per_K": {"900 K": -891}, "undoped_seebeck_coefficient_with_scattering_by_density_of_states_microvolt_per_K": {"900 K": -926}, "undoped_conductivity_over_relaxation_time_1e18_per_ohm_m_s": {"900 K": 0.00026}, "undoped_carriers_of_each_sign_per_cm3": {"900 K": 3600000000000000.0}, "fermi_level_below_the_valence_band_top_eV": {"300 K": [-0.16, -0.11, -0.04, 0.03], "600 K": [-0.37, -0.25, -0.13, 0.0], "900 K": [-0.6, -0.42, -0.24, -0.04]}, "conductivity_mass_in_electron_masses": {"300 K": [5.3, 5.3, 5.4, 6.1], "600 K": [7.2, 7.2, 7.3, null], "900 K": [null, null, null, null]}, "seebeck_mass_in_electron_masses": {"300 K": [5.4, 5.4, 5.3, 4.3], "600 K": [4.0, 4.0, 3.9, 3.5], "900 K": [3.4, 3.4, 3.3, 3.1]}, "highest_power_factor_over_relaxation_time_1e10_W_per_m_K2_s": {"300 K": 7.6, "600 K": null, "900 K": null}, "doping_at_that_power_factor_per_cm3": {"300 K": 4e+20, "600 K": null, "900 K": null}, "seebeck_coefficient_at_that_power_factor_microvolt_per_K": {"300 K": 185, "600 K": null, "900 K": null}, "gap_of_these_bands_eV": 1.73}, "structure": {"cell": {"a": 8.741}, "sites": [["Ag", "4a", -0.0093, -0.0093, -0.0093], ["Ag", "12b", 0.0256, 0.0976, 0.2919], ["Te", "4a", 0.6791, 0.6791, 0.6791], ["S", "4a", 0.3737, 0.3737, 0.3737], ["O", "4a", 0.2769, 0.2769, 0.2769], ["O", "12b", 0.0395, 0.5127, 0.7799]], "relaxed_in": "r²SCAN", "starting_structure": "a calculated one from the Materials Project"}, "ground_state": {"method": "r²SCAN", "program": "dft", "energy_above_hull_meV_per_atom": 0, "magnetic_order": "none"}, "notes_on_the_results": {"notes": ["The holes are so heavy that they may hop rather than move in bands, which the calculation assumes.", "The bands are r²SCAN's, corrected by a fit to HSE06's own levels at 34 k-points. Near the edges the fit misses a point that is left out of it by about 6 meV, on average.", "The bands have a gap of 1.73 eV, against a gap of 1.22 eV in r²SCAN with spin–orbit coupling.", "Within 0.3 eV of their top, the valence bands have maxima at a point near k = (0.21, 0.19, 0.19) (one valley, in one spin–orbit branch), at X (3 valleys, in one spin–orbit branch, 0.03 eV lower), at a point near k = (0.35, 0, 0) (6 valleys, in one spin–orbit branch, 0.06 eV lower), at X (3 valleys, in one spin–orbit branch, 0.08 eV lower) and further off at other points. Here k is in the reciprocal axes of the conventional cell. Valleys with a barrier of under 15 meV between them count as one. Where the coupling parts the spins, a valley that is named for a point may lie beside it. Where two bands cross, the interpolation can make the crossing look like a valley.", "The sums count the calculated bands' states within 1.2 eV of the band edges, with BoltzTraP2's limit on the Fermi function's argument (fd._FD_XMAX) set to 60. For the second set, our script finds the mean squared velocity at each energy in bins of 0.005 meV, on up to eight randomly shifted k-meshes.", "BoltzTraP2 interpolated the bands from 130 k-points that symmetry leaves distinct, and misses further points near the edges by about 2 meV. The crystal's lattice planes lie up to 8.7 Å apart, so each k-point near a band edge was put on a line of 12 across the zone, at right angles to those planes. As a check, the sums were repeated with lines of half as many, with other random shifts. That changes the given tables of Seebeck coefficients and conductivities by 5% or less, with a coefficient's size taken as at least 86 μV/K and at most 500. Any that it changes by over 5%, or doesn't give, is null, as is an axis's coefficient wherever its conductivity is. So is any mass or power factor that rests on one, or itself changes by over 10%, or whose best doping isn't settled.", "At 900 K and light doping, the undoped crystal's own electrons and holes shrink the second set's values. Those values then hang on the gap.", "The undoped values hang on the gap, and the coefficient above all on the assumption that electrons and holes have the same relaxation time. At 900 K they hold only for a perfect crystal, since a real one's defects can outnumber so few carriers. At 300 and 600 K so few carriers cross the gap that they aren't given.", "The remaining notes are on the crystal's structure and ground state.", "The crystal's relaxation moved far from the starting structure."]}, "run_times": {"this_property": ["r²SCAN+SOC single point with band energies, 6 runs (40 atoms, 3×3×3 k-mesh): from 34 s (bands at 4 k-points) to 2.0 min (bands at 20 k-points) on 16 vCPUs, summing to 6.9 min.", "Gaussian-process model of a hybrid's correction to the bands, 3 runs: 1 to 2 s each on 4 vCPUs (AMD EPYC), summing to 5 s.", "HSE06+SOC single point with band energies, 5 runs (40 atoms, 2×2×2 k-mesh, bands at 6 k-points, light settings): 3.8 to 13 min each on 32 vCPUs, summing to 45 min.", "r²SCAN+SOC single point with band energies, 3 runs (40 atoms, 3×3×3 k-mesh): from 3.1 min to 7.6 min (both of those: bands at 33 k-points) on 16 vCPUs (Intel Xeon), summing to 18 min.", "BoltzTraP2, band interpolation and Boltzmann transport, 2 runs (40 atoms, 38 bands): 18 s (130 irreducible k-points) and 18 s (76 irreducible k-points) on 4 vCPUs (AMD EPYC).", "BoltzTraP2, band interpolation and search for valleys (40 atoms, 38 bands, 36 irreducible k-points): 4 s on 4 vCPUs (AMD EPYC).", "Together these used 30 vCPU-hours."]}}